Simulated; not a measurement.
{"formula": "C12H8FN2O2V", "space_group": "P-1", "property": "relaxed structure and formation energy", "method": {"name": "r²SCAN+rVV10", "program": "dft", "known_error": "On molecular and organic crystals with hydrogen in our tests, none with a Hubbard U, it put 14 formation energies 0.1 eV per atom below their measured enthalpies, and made volumes 5% too small, on average. Its competing phases and elements may have used any of our builds. Put on one zero, their energies agreed within 0.13 meV per atom in nine of ten, but about one magnetic run in fifty ended in another state."}, "notes": ["The hull is built from a list of measured and predicted phases of these elements, in the same method. Most of those were relaxed by a learned potential and then loosely by DFT, which in a few left the potential's cell as it was.", "In our tests the cohesive energies of 22 transition metals missed by 0.4 eV per atom on average, and a compound carries its elements' errors in proportion.", "The formation energy leaves out zero-point energy, which matters with so much hydrogen.", "The cohesive energy is relative to free atoms, and not to free molecules.", "An organic compound can lie far above the hull and still keep, since its bonds change only over high barriers.", "The groups are judged by their atoms' distances, and leave out bonds to metals.", "A label such as N1 counts that element's sites, in the structure's order.", "Our list of phases has no other structure of this formula, so none was compared.", "In a crystal of molecules, the gap in r²SCAN+rVV10 was typically 35 to 45% narrower than by G₀W₀ in our tests."], "structure": {"cell": {"a": 7.756, "b": 8.356, "c": 9.115, "alpha": 113.25, "beta": 102.81, "gamma": 98.71}, "sites": [["N", "2i", 0.1813, 0.1974, 0.3822], ["N", "2i", 0.255, 0.9262, 0.1583], ["H", "2i", 0.1027, 0.4682, 0.7316], ["H", "2i", 0.1087, 0.4345, 0.4471], ["H", "2i", 0.1843, 0.2326, 0.8195], ["H", "2i", 0.2865, 0.9455, 0.746], ["H", "2i", 0.2967, 0.8067, 0.9293], ["H", "2i", 0.3707, 0.6972, 0.5408], ["H", "2i", 0.3902, 0.5565, 0.9758], ["H", "2i", 0.3974, 0.5388, 0.2445], ["V", "2i", 0.1766, 0.1463, 0.1219], ["C", "2i", 0.1406, 0.3539, 0.6497], ["C", "2i", 0.1418, 0.3359, 0.4902], ["C", "2i", 0.1844, 0.2245, 0.6978], ["C", "2i", 0.2221, 0.0687, 0.4274], ["C", "2i", 0.228, 0.0758, 0.5853], ["C", "2i", 0.263, 0.9226, 0.3065], ["C", "2i", 0.281, 0.9366, 0.6231], ["C", "2i", 0.3014, 0.7978, 0.0453], ["C", "2i", 0.3144, 0.7862, 0.3457], ["C", "2i", 0.3241, 0.7984, 0.5082], ["C", "2i", 0.3538, 0.6568, 0.0734], ["C", "2i", 0.3587, 0.6486, 0.222], ["O", "2i", 0.1004, 0.0239, 0.914], ["O", "2i", 0.3888, 0.2512, 0.1692], ["F", "2i", 0.0686, 0.3307, 0.1641]], "relaxed_in": "r²SCAN+rVV10", "before_relaxation": {"source": "a measured one from the Crystallography Open Database", "space_group": "P-1", "cell": {"a": 7.832, "b": 8.494, "c": 9.201, "alpha": 113.74, "beta": 102.83, "gamma": 97.85}, "sites": [["N", "2i", 0.1806, 0.1961, 0.3844], ["N", "2i", 0.2561, 0.9281, 0.1603], ["H", "2i", 0.1062, 0.4486, 0.7254], ["H", "2i", 0.1104, 0.4229, 0.4636], ["H", "2i", 0.1816, 0.2318, 0.8043], ["H", "2i", 0.2854, 0.9394, 0.7265], ["H", "2i", 0.2992, 0.8024, 0.9444], ["H", "2i", 0.359, 0.7096, 0.5334], ["H", "2i", 0.3855, 0.5698, 0.9897], ["H", "2i", 0.3904, 0.5549, 0.2379], ["V", "2i", 0.1766, 0.151, 0.1302], ["C", "2i", 0.1377, 0.3497, 0.6513], ["C", "2i", 0.1396, 0.3329, 0.4936], ["C", "2i", 0.1818, 0.2218, 0.6977], ["C", "2i", 0.2225, 0.0685, 0.4291], ["C", "2i", 0.2276, 0.0751, 0.5849], ["C", "2i", 0.2645, 0.9232, 0.3075], ["C", "2i", 0.2803, 0.9359, 0.6211], ["C", "2i", 0.3018, 0.7993, 0.0469], ["C", "2i", 0.3148, 0.7881, 0.3446], ["C", "2i", 0.323, 0.7993, 0.5063], ["C", "2i", 0.3536, 0.6594, 0.0736], ["C", "2i", 0.3583, 0.6512, 0.2203], ["O", "2i", 0.1017, 0.026, 0.9165], ["O", "2i", 0.3854, 0.252, 0.1727], ["F", "2i", 0.0674, 0.3288, 0.1689]]}}, "values": {"formation_energy_eV_per_atom": -0.404, "energy_above_hull_meV_per_atom": 202, "cohesive_energy_eV_per_atom": 5.49, "band_gap_eV": 2.8, "gap_is_direct": false, "least_direct_gap_eV": 2.88, "density_g_per_cm3": 1.84, "volume_Å3_per_atom": 9.81, "magnetic_order": "none", "covalent_groups_of_non_metals_per_formula_unit": {"C12H8N2": 1}, "dimensions_of_bonding": 0, "is_polar": false, "nearest_neighbours_Å": {"H–C": 1.08, "N–C": 1.32, "C–C": 1.36, "V–O": 1.62, "V–F": 1.81}, "neighbours": {"N1 and N2": "2 C at 1.32 to 1.35 Å (119° apart) and 1 V at 2.14 to 2.23 Å", "H1, H2, H3, H4, H5, H6, H7 and H8": "1 C at 1.08 to 1.09 Å", "V": "3 O (1 at 1.62, 1 at 1.67 and 1 at 2.27 Å), 1 F at 1.81 Å and 2 N at 2.14 and 2.23 Å [VO₃FN₂ octahedron, uneven bonds, angles 74 to 107°]", "C1, C3, C7, C10, C11 and C12": "1 H at 1.08 to 1.09 Å and 2 C at 1.36 to 1.43 Å (C–C–C 119 to 121°)", "C2 and C8": "1 H at 1.08 Å, 1 N at 1.32 Å and 1 C at 1.40 Å (N–C–C 122°)", "C4 and C6": "1 N at 1.35 Å and 2 C at 1.41 to 1.42 Å", "C5 and C9": "3 C at 1.41 to 1.43 Å", "O1": "2 V at 1.67 and 2.27 Å (101° apart)", "O2": "1 V at 1.62 Å", "F": "1 V at 1.81 Å"}, "shortest_distances_of_other_pairs_Å": {"V–V": 3.07}, "lowest_mixture_of_other_formulas": [{"formula": "C", "share_of_atoms": 0.455}, {"formula": "NH4F·NH3", "space_group": "Pca2_1", "share_of_atoms": 0.385, "formation_energy_eV_per_atom": -0.725, "structure_is_from": "the Materials Project"}, {"formula": "V3O5(OH)", "space_group": "P2_1/c", "share_of_atoms": 0.128, "formation_energy_eV_per_atom": -2.485, "structure_is_by_analogy": true}, {"formula": "CH4", "space_group": "I-43m", "share_of_atoms": 0.032, "formation_energy_eV_per_atom": -0.258, "structure_is_from": "the Materials Project"}], "energy_above_that_mixture_meV_per_atom": 202}, "measured": ["Measured at 90 K: a = 7.832 Å, b = 8.494 Å, c = 9.201 Å, α = 113.74°, β = 102.83° and γ = 97.85° (DeBurgomaster and Zubieta, Acta Crystallographica E, 2010; COD 2227788). The relaxed volume is 3.5% smaller. In the measured cell, the relaxed fractional coordinates put every atom but H within 0.08 Å of its measured place, and every H within 0.22 Å. A measured place of H is often rough, above all where it was found with X-rays, which hardly see H and put it too near the atom that it is bonded to."], "notes_on_the_results": {"notes": ["DFT reaches this structure both by itself and after a learned potential has taken the relaxation's first steps. No distortion of lower symmetry was looked for, except any that an order of spins or orbitals brings, so the crystal may be unstable against one.", "Through its 2 N, 3 O and 1 F, V shares an edge with 1 V. That count leaves out C.", "The strongest bonds, judged by their lengths, form separate V₂C₂₄O₄N₄H₁₆F₂ groups, and the shortest contact between those is H–H at 2.12 Å. Between atoms other than H it is C–F at 2.99 Å.", "The formation energy is relative to N₂ molecules, H₂ molecules, bcc V, graphite, O₂ molecules and F₂ molecules.", "No moments survive from a start with parallel spins.", "The band gap is indirect, from the zone-boundary point k = (0.5, 0, −0.5) to Γ. The least direct gap lies at the zone-boundary point k = (0.5, 0, −0.5). Here k is in the reciprocal axes of the conventional cell."]}, "run_times": {"relaxation_and_ground_state": ["The learned potential PET-OMat, first guess at the structure, which DFT may not use (52 atoms): 24 s on 4 vCPUs (Intel Xeon).", "r²SCAN+rVV10 single point, 2 runs (52 atoms, 3×3×3 k-mesh, spin-polarised): 24 to 27 s each on 16 vCPUs (Intel Xeon).", "r²SCAN+rVV10 relaxation, 5 runs (52 atoms): from 7 s (3×3×3 k-mesh, 2 steps) to 71 s (3×3×3 k-mesh, 14 steps) on 16 vCPUs, summing to 2.4 min.", "r²SCAN+rVV10 single point with band energies, 2 runs (52 atoms, 3×3×3 k-mesh): 19 s (bands at 15 k-points) and 24 s (bands at 92 k-points) on 16 vCPUs (Intel Xeon).", "Together these used 65 vCPU-minutes."]}}